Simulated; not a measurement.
{"formula": "Zr10Ga6N", "space_group": "P-31m", "property": "optical response and colour of a metal", "method": {"name": "r²SCAN", "program": "dft", "known_error": "In our tests on 21 metals, its reflectance near 633 nm missed the measured one by 4 percentage points in the median, but by 19 to 28 in copper, TiN and AuAl₂, and in an earlier test by 38 in VN."}, "notes": ["The spectrum is that of independent particles, without local fields or spin–orbit coupling. The free electrons' damping isn't calculated, but taken as 0.1 eV. The transitions between bands are smeared by 0.1 eV, and their lifetimes, which would smooth peaks and dips, are left out.", "A reflectance is a flat surface's at normal incidence, and the colour is that of its mirror reflection in daylight. They and ε are means over polarisations. The film is free-standing and has that mean ε, and the sunlight is AM1.5G. The sphere is far smaller than the wavelength, and a value for a range is a mean over photon energy.", "The lowest plasmon is taken as the first energy at which ε₁ rises through zero with an ε₂ under 2, or under 5 if that zero is sharp. The strongest peak of energy loss can lie far higher. Over 8 eV ε₁ often grazes zero, so the plasmon can be many eV wide, and another zero could have counted. Its energy hasn't been tested against measurement."], "structure": {"cell": {"a": 8.08, "c": 5.714}, "sites": [["Zr", "2c", "1/3", "2/3", 0], ["Zr", "2d", "1/3", "2/3", 0.5], ["Zr", "6k", 0.2333, 0, 0.2387], ["Ga", "6k", 0.3972, 0, 0.7453], ["N", "1a", 0, 0, 0]], "relaxed_in": "r²SCAN", "starting_structure": "a guess, made by putting other elements into another crystal's structure, and relaxing or resizing it with learned potentials"}, "values": {"unscreened_plasma_energy_of_free_electrons_eV": 2.46, "least_unscreened_plasma_energy_over_polarisations_eV": 1.9, "polarisation_of_plasmon_and_onset": "along c", "lowest_plasmon_eV": 16.72, "interband_onset_eV": null, "reflectance_percent": {"450 nm": 44, "550 nm": 48, "633 nm": 51, "650 nm": 50}, "permittivity_at_633_nm": {"ε1": 3.3, "ε2": 19}, "interband_ε2": {"0.5 eV": 51, "0.75 eV": 40, "1 eV": 32, "1.25 eV": 23, "1.5 eV": 20, "2 eV": 19, "3 eV": 14, "5 eV": 9.6}, "colour_CIELAB": {"L*": 75, "a*": 2, "b*": 4, "C*": 5}, "sunlight_absorbed_by_an_opaque_piece_percent": 48, "daylight_through_a_10_nm_film_percent": 27, "width_of_hyperbolic_range_eV": 0.0, "absorption_of_a_small_sphere_in_water_um2_per_um3": {"400 to 700 nm": 15, "700 to 1350 nm": 6.0}, "mean_interband_ε2_from_800_to_2500_nm": 32}, "ground_state": {"method": "r²SCAN", "program": "dft", "energy_above_hull_meV_per_atom": 7, "magnetic_order": "none"}, "notes_on_the_results": {"notes": ["The free electrons' plasma energy is 2.46 eV (1.9 across c and 3.3 along c). The plasmon is given for light polarised along c, where the crystal conducts best. That polarisation's ε₁ first rises through zero at 1.28 eV, but with an ε₂ of 19 that is too damped to count as a plasmon. The lowest zero that is sharp, or has little loss, is the plasmon at 16.72 eV.", "Up to 8 eV, the mean ε₂ of the transitions between bands has a local peak of 11 at 5.8 eV. For light polarised along c, the ε₂ of the transitions between bands is already over 1 at 0.3 eV, the lowest energy that is looked at, so no onset is given. A clear window, in which it stays under 1 just above the plasmon, is looked for only where the plasmon lies under 5 eV.", "At 633 nm, by axis, ε is 5.4 + 19i across c and −0.78 + 21i along c. Depending on the polarisation, it reflects 49% across c and 55% along c, a contrast of 6 points.", "The absorption of a small sphere of it in water has no strong, clear peak between 0.5 and 5 eV, but rises to 45 μm² per μm³ by 5 eV. The sphere's plasmon needs ε₁ near −3.5 and a small ε₂.", "From 0.36 eV to 1.27 eV, ε₁ is negative for one polarisation and positive for another, and that is the widest of several such stretches. But to count as hyperbolic it has to be larger in size than ε₂ in both, and no such range is 0.05 eV wide. Within that stretch it comes nearest at 0.52 eV, where ε is 13 + 53i across c and −25 + 58i along c."]}, "run_times": {"this_property": ["r²SCAN single point with independent-particle optics (17 atoms, 288 k-points, 144 empty bands): 44 min on 16 vCPUs (Intel Xeon)."]}}